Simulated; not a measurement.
{"formula": "BaPtAgBi2", "space_group": "P4/nmm", "property": "electric field gradients and quadrupole couplings", "method": {"name": "r²SCAN+rVV10", "program": "dft", "known_error": "These runs use's own PAW data, which differ from the ground state's."}, "notes": ["Spin–orbit coupling is left out, which can move the gradients at and beside Pt and Bi. In our tests it moved some heavy elements' by next to nothing, and Bi's in Bi₂Se₃ by over half.", "We haven't compared a gradient at Pt with measurement, so the known error doesn't cover it."], "caution": "Some of these results are doubtful; see the notes after them.", "values": {"sites": {"Ba": {"Vzz_1e21_V_per_m2": 3.59, "asymmetry": 0.0, "isotope": "137Ba", "quadrupole_coupling_size_MHz": 20.5, "highest_NQR_line_MHz": 10.2}, "Pt": {"Vzz_1e21_V_per_m2": -7.79, "asymmetry": 0.0}, "Ag": {"Vzz_1e21_V_per_m2": -1.46, "asymmetry": 0.0}, "Bi1": {"Vzz_1e21_V_per_m2": -30.6, "asymmetry": 0.0, "Vzz_axis": "along c", "isotope": "209Bi", "quadrupole_coupling_size_MHz": 312, "highest_NQR_line_MHz": 52.0}, "Bi2": {"Vzz_1e21_V_per_m2": 9.22, "asymmetry": 0.0, "Vzz_axis": "along c (towards a neighbouring Pt)", "isotope": "209Bi", "quadrupole_coupling_size_MHz": 94.1, "highest_NQR_line_MHz": 15.7}}}, "structure": {"origin_choice": 2, "cell": {"a": 4.915, "c": 11.289}, "sites": [["Ba", "2c", 0.25, 0.25, 0.2516], ["Pt", "2c", 0.25, 0.25, 0.617], ["Ag", "2a", 0.75, 0.25, 0], ["Bi", "2b", 0.75, 0.25, 0.5], ["Bi", "2c", 0.25, 0.25, 0.8592]], "relaxed_in": "r²SCAN+rVV10", "starting_structure": "a calculated one from the Open Quantum Materials Database"}, "ground_state": {"method": "r²SCAN+rVV10", "program": "dft", "energy_above_hull_meV_per_atom": 0, "magnetic_order": "none"}, "notes_on_the_results": {"notes": ["The gradients are for atoms at rest. Vzz is the tensor's principal value of largest size. A coupling is the size of eQVzz/h, for the isotope's tabulated quadrupole moment Q (Stone, IAEA, INDC(NDS)-0833, 2021, and for Bi arXiv:2503.19488). A site's number counts its element's sites in the structure's order.", "At Bi2, a coarser mesh of k-points changes the gradient by 5%.", "By Löwdin's projections in the DFT code, Bi1's p orbital along the axis of Vzz holds 1.19 electrons, and the two across it 1.02 each on average; Bi2's p orbital along the axis of Vzz holds 1.22 electrons, and the two across it 1.28 each on average. These counts move charge from anions to cations, so they compare only between sites with like neighbours, and to about 0.03 electron. In our tests an imbalance of under 0.2 electron followed the gradient poorly.", "The gradient at Pt is what is left of large parts that cancel.", "At Ba, Pt and Ag, a coarser mesh of k-points may change the gradient by up to a quarter, or by 0.04 × 10²¹ V/m² where it is small.", "The remaining notes are on the crystal's structure and ground state.", "The crystal's relaxation began in space group P2_1/m with 10 atoms in the primitive cell, and ended within 0.03 Å of the higher symmetry of space group P4/nmm."]}, "run_times": {"this_property": ["r²SCAN+rVV10 single point with electric field gradients (10 atoms, 1,440 k-points): 81 s on 16 vCPUs (Intel Xeon).", "r²SCAN+rVV10 single point with electric field gradients on a coarser k-mesh as a check (10 atoms, 648 k-points): 3.0 min on 4 vCPUs (Intel Xeon).", "r²SCAN+rVV10 single point (10 atoms, 294 k-points): 21 s on 16 vCPUs (AMD EPYC).", "Together these used 39 vCPU-minutes."]}}